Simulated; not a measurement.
{"material": "amorphous SiO₂/largely crystalline HfO₂ with an oxide layer of 75% Tc and 25% Ge", "family": "dipole layers between amorphous silica and largely crystalline hafnia", "design": {"dopant": "Ge", "codopant": "Tc", "share": 75}, "added_cations_1e14_per_cm2": {"Ge": 1.81, "Tc": 5.44}, "method": "Learned potentials made this structure. NEP89 quenched the two films, and PET-MAD relaxed them, and then, with every mass set to 25 u, melted the middle of the stack at 5000 K, held it at 3200 K for 4.5 ps, cooled it to 1400 K in 9 ps and then to 100 K, and relaxed it. r²SCAN at 500 eV (PAW, Γ point, dipole correction) then relaxed it for up to 12 steps, towards 0.12 eV/Å. Atoms tagged 0 stayed where the potentials put them, and those tagged 2 moved as one body. The undoped stacks' and crystalline oxides' values were calculated beforehand in the DFT code, with the same PAW files. A threshold shift is the vacuum step of a blank, which is the same stack with a layer of HfO₂, less this stack's. In trials with Tc alone, no chain of bonds joined the silica to the hafnia in 8 of 11 cells. The shift of such a cell is that of two separate faces with the oxide between them, and not of a bonded gate stack.", "check_against_measurements": "This method missed its check: for six elements, differences between mean shifts were 0.32 V off, where 0.25 was allowed and predicting no change gives 0.44. That supports a large change's direction, and not its size. The other quantities are unchecked. No measured shift was compared for Ge. No measured shift was compared for Tc.", "limits": "There is no silicon channel, gate metal or fixed charge, and the layer was put at the interface by hand. The potentials have no explicit long-range electrostatics. PET-MAD's energies favour large dipoles more than r²SCAN's do, so it probably exaggerates differences between layers. The slab's free faces can set its gap. The melt's height is fixed by an assumed volume for each oxide, which the added thickness mostly repeats.", "note": "This is one small glass. Its step scatters from glass to glass by 0.6 to 1.2 V, depending on the layer, so only the mean of many is a prediction. A state's shares are as the DFT code divides it among the atoms, and another division would give other shares.", "zero_of_the_shifts": "The blank only adds HfO₂ to HfO₂, which should shift nothing, yet its vacuum step lies 0.26 ± 0.05 V from that of the stack with no layer, for an unknown cause. So the zero of these shifts is unsure by about that much, and those from the blank were mostly more negative than the measured ones.", "left_out_of_the_mean_because": "the gap was under 0.2 eV", "r2SCAN": {"vacuum_step_hafnia_less_silica_eV": 0.144, "slab_gap_eV": 0.061, "highest_filled_state_shares": {"Si": 0.0, "O": 0.95, "Hf": 0.04, "Ge": 0.0, "Tc": 0.0}, "lowest_empty_state_shares": {"Si": 0.01, "O": 0.49, "Hf": 0.0, "Ge": 0.0, "Tc": 0.5}, "threshold_shift_V": -1.624, "largest_force_left_eV_per_angstrom": 0.397, "dopants": {"Ge": {"effective_coordination_number": 3.99, "oxygen_bond_angstrom": 1.747, "share_of_its_oxygens_on_Si": 0.75, "share_of_its_oxygens_on_Hf": 0.25}, "Tc": {"effective_coordination_number": 4.22, "oxygen_bond_angstrom": 1.755, "share_of_its_oxygens_on_Si": 0.18, "share_of_its_oxygens_on_Hf": 0.43}}, "Si_O_Si_bridges": 42, "oxygens_on_one_Si": 12, "O_O_bonds": 0}, "structure_from_the_learned_potentials": {"cell_angstrom": [10.5, 10.5, 32.0], "elements": "Si O Si O O O O O O Si O O Si O O O Si O O O Si O O O Si O O O O O Si O Si Si Si Si Si Si O O O O O Si Si O O O Si O O Si O Si Si O O Si O Si O O O O Si O O O O O Si O O Hf O O O O O O O O Hf Hf O Hf O O Hf O O O O O O O O O Hf Hf Hf Hf Hf Hf Hf O Hf O O O O O Hf Hf Hf Hf O O O Hf O O O Hf O O O Hf O O O O O Hf Hf O O O O Hf O Hf O O O O Ge O O O O Tc Tc O O O O O O O O O Ge O O O O Tc O O O O Tc O O Tc Tc", "tags": "001010011000010001111111000001010000111000110110110101100110010001101110211221221112112121212112221212111221111211212211222211222212122112121221111111111111111111111111111111111", "positions_angstrom": [[4.132, 8.754, 6.141], [2.688, 8.373, 5.439], [10.234, 9.715, 12.16], [7.721, 10.191, 6.502], [5.216, 0.334, 13.083], [3.812, 10.216, 6.749], [1.936, 1.716, 6.259], [3.973, 3.11, 10.229], [5.498, 2.063, 15.069], [5.612, 3.394, 6.853], [0.353, 2.418, 8.349], [10.269, 0.332, 6.855], [8.254, 7.881, 8.676], [9.556, 2.795, 10.547], [8.756, 3.938, 8.111], [3.432, 5.638, 8.559], [9.342, 2.672, 8.943], [1.667, 2.307, 10.614], [2.495, 6.753, 12.809], [6.17, 1.636, 10.435], [4.59, 1.689, 13.786], [6.207, 4.244, 11.0], [3.649, 0.503, 10.865], [1.372, 6.381, 10.286], [0.407, 1.832, 6.811], [3.043, 1.366, 8.529], [9.001, 9.326, 8.659], [4.945, 4.82, 6.43], [0.233, 7.231, 5.76], [0.861, 8.564, 11.94], [9.237, 6.753, 6.199], [3.141, 7.892, 10.359], [8.638, 3.799, 6.484], [2.546, 6.866, 9.184], [3.883, 5.871, 7.004], [1.753, 7.31, 6.286], [1.938, 7.428, 11.451], [5.728, 4.195, 12.564], [2.963, 1.686, 13.993], [9.83, 2.774, 5.984], [2.514, 5.866, 6.109], [5.71, 3.415, 8.457], [5.149, 7.881, 22.494], [9.055, 0.479, 14.785], [7.04, 8.724, 6.283], [0.415, 8.475, 16.896], [10.055, 10.351, 13.646], [8.46, 1.379, 8.465], [5.566, 3.111, 10.023], [0.005, 0.424, 11.145], [4.424, 7.41, 7.029], [7.405, 8.464, 11.346], [5.634, 8.903, 5.479], [3.223, 5.507, 13.572], [0.276, 2.01, 11.32], [9.16, 6.843, 7.822], [8.917, 5.226, 5.771], [3.06, 1.803, 10.062], [7.827, 7.437, 10.167], [3.354, 1.25, 6.96], [6.888, 8.104, 7.805], [7.334, 0.384, 18.519], [7.098, 3.296, 6.188], [4.581, 2.198, 6.449], [8.854, 0.055, 7.615], [7.22, 5.094, 18.776], [2.335, 4.176, 13.293], [1.863, 7.658, 7.906], [6.889, 7.714, 12.734], [4.721, 5.414, 12.917], [1.734, 2.79, 13.861], [8.114, 7.74, 5.536], [9.155, 1.415, 26.507], [7.044, 3.077, 22.337], [10.094, 5.679, 18.437], [6.346, 1.412, 26.557], [9.156, 4.917, 26.504], [6.875, 10.07, 21.425], [1.416, 3.164, 24.745], [3.911, 8.413, 26.508], [3.782, 10.048, 21.206], [10.463, 9.688, 21.617], [1.872, 10.406, 21.734], [10.45, 10.162, 26.133], [7.686, 7.49, 17.642], [3.735, 3.102, 22.464], [3.906, 1.42, 26.503], [9.488, 1.362, 20.034], [7.783, 1.414, 25.034], [0.94, 3.739, 20.279], [3.947, 6.663, 24.548], [9.99, 0.594, 16.092], [9.162, 8.415, 26.507], [3.342, 5.646, 15.173], [2.392, 8.427, 22.855], [3.903, 4.917, 26.508], [6.345, 4.913, 26.558], [3.941, 3.17, 24.548], [5.488, 4.19, 19.91], [5.2, 6.664, 26.134], [3.914, 5.112, 17.006], [2.535, 4.915, 25.032], [8.816, 4.402, 17.664], [3.343, 6.827, 22.26], [6.796, 6.766, 22.193], [6.666, 3.164, 24.744], [10.453, 6.664, 26.129], [2.418, 6.609, 17.725], [8.368, 4.536, 15.738], [7.672, 7.32, 20.319], [2.797, 4.925, 22.901], [9.192, 3.163, 24.55], [1.386, 5.403, 19.205], [2.953, 2.223, 18.849], [7.783, 4.914, 25.033], [5.218, 10.17, 22.453], [9.195, 10.162, 24.55], [1.096, 4.914, 26.555], [5.165, 6.392, 17.941], [8.696, 10.064, 22.348], [1.096, 1.413, 26.561], [6.352, 8.415, 26.559], [6.669, 10.163, 24.741], [5.195, 3.164, 26.131], [7.928, 8.286, 22.941], [8.012, 1.39, 22.965], [6.671, 6.665, 24.747], [5.203, 10.162, 26.132], [1.419, 10.164, 24.745], [3.946, 10.161, 24.55], [4.708, 3.584, 18.121], [9.196, 6.665, 24.547], [9.125, 3.526, 21.516], [2.538, 8.415, 25.034], [2.532, 1.414, 25.034], [2.659, 1.385, 22.924], [7.58, 5.042, 22.892], [1.422, 6.666, 24.739], [6.378, 7.336, 15.391], [10.446, 3.163, 26.134], [6.218, 9.428, 10.868], [7.788, 8.414, 25.035], [1.103, 8.412, 26.556], [5.348, 4.273, 22.1], [3.077, 9.169, 16.605], [0.499, 2.381, 12.871], [0.502, 1.93, 16.624], [7.279, 2.718, 17.043], [0.258, 1.644, 22.408], [5.355, 1.725, 22.605], [8.179, 1.816, 14.633], [6.669, 6.949, 18.872], [6.967, 3.305, 15.439], [1.027, 2.969, 15.303], [4.524, 0.868, 18.715], [5.719, 4.454, 15.898], [2.344, 4.117, 17.985], [7.928, 9.689, 14.899], [3.682, 3.29, 20.45], [1.921, 9.054, 19.132], [4.844, 2.839, 12.683], [1.923, 1.352, 17.385], [5.329, 0.366, 11.322], [5.561, 6.172, 20.502], [6.857, 2.927, 20.393], [10.034, 2.897, 17.699], [8.952, 7.105, 14.589], [7.556, 7.987, 14.42], [8.753, 9.151, 11.849], [5.728, 9.986, 16.584], [6.943, 4.024, 13.604], [1.771, 1.284, 20.238], [5.817, 10.259, 18.233], [5.702, 8.68, 19.05], [2.371, 6.434, 20.567], [1.949, 8.387, 17.576], [10.356, 2.464, 20.966]]}, "structure_after_r2SCAN": {"cell_angstrom": [10.5, 10.5, 32.0], "elements": "Si O Si O O O O O O Si O O Si O O O Si O O O Si O O O Si O O O O O Si O Si Si Si Si Si Si O O O O O Si Si O O O Si O O Si O Si Si O O Si O Si O O O O Si O O O O O Si O O Hf O O O O O O O O Hf Hf O Hf O O Hf O O O O O O O O O Hf Hf Hf Hf Hf Hf Hf O Hf O O O O O Hf Hf Hf Hf O O O Hf O O O Hf O O O Hf O O O O O Hf Hf O O O O Hf O Hf O O O O Ge O O O O Tc Tc O O O O O O O O O Ge O O O O Tc O O O O Tc O O Tc Tc", "tags": "001010011000010001111111000001010000111000110110110101100110010001101110211221221112112121212112221212111221111211212211222211222212122112121221111111111111111111111111111111111", "positions_angstrom": [[4.132, 8.754, 6.141], [2.688, 8.373, 5.439], [10.271, 9.651, 12.214], [7.721, 10.191, 6.502], [5.257, 0.327, 13.056], [3.812, 10.216, 6.749], [1.936, 1.716, 6.259], [3.945, 3.084, 10.232], [5.544, 2.052, 15.024], [5.612, 3.394, 6.853], [0.353, 2.418, 8.349], [10.269, 0.332, 6.855], [8.254, 7.881, 8.676], [9.573, 2.779, 10.546], [8.756, 3.938, 8.111], [3.432, 5.638, 8.559], [9.342, 2.672, 8.943], [1.656, 2.117, 10.633], [2.489, 6.688, 12.839], [6.204, 1.693, 10.436], [4.627, 1.676, 13.766], [6.147, 4.299, 10.986], [3.739, 0.451, 10.816], [1.378, 6.373, 10.287], [0.407, 1.832, 6.811], [3.043, 1.366, 8.529], [9.001, 9.326, 8.659], [4.945, 4.82, 6.43], [0.233, 7.231, 5.76], [0.933, 8.561, 11.935], [9.237, 6.753, 6.199], [3.174, 7.85, 10.378], [8.638, 3.799, 6.484], [2.546, 6.866, 9.184], [3.883, 5.871, 7.004], [1.753, 7.31, 6.286], [1.976, 7.38, 11.472], [5.726, 4.186, 12.567], [2.998, 1.634, 13.972], [9.83, 2.774, 5.984], [2.514, 5.866, 6.109], [5.71, 3.415, 8.457], [5.62, 7.311, 22.498], [9.114, 0.454, 14.756], [7.04, 8.724, 6.283], [0.942, 8.556, 17.071], [10.181, 10.296, 13.697], [8.46, 1.379, 8.465], [5.542, 3.141, 10.024], [-0.151, 0.376, 11.185], [4.424, 7.41, 7.029], [7.444, 8.431, 11.366], [5.634, 8.903, 5.479], [3.233, 5.465, 13.652], [0.246, 1.944, 11.337], [9.16, 6.843, 7.822], [8.917, 5.226, 5.771], [3.079, 1.744, 10.069], [7.863, 7.43, 10.175], [3.354, 1.25, 6.96], [6.888, 8.104, 7.805], [7.314, 0.363, 18.693], [7.098, 3.296, 6.188], [4.581, 2.198, 6.449], [8.854, 0.055, 7.615], [7.397, 4.644, 18.79], [2.335, 4.134, 13.399], [1.863, 7.658, 7.906], [6.793, 7.654, 12.697], [4.717, 5.386, 12.969], [1.745, 2.713, 13.893], [8.114, 7.74, 5.536], [9.623, 0.844, 26.471], [7.518, 2.536, 22.26], [10.327, 5.519, 18.628], [6.814, 0.842, 26.521], [9.624, 4.347, 26.468], [7.32, 9.491, 21.422], [1.884, 2.593, 24.709], [4.379, 7.843, 26.472], [4.289, 9.501, 21.134], [10.964, 9.067, 21.706], [2.36, 9.732, 21.72], [10.918, 9.591, 26.097], [7.97, 6.68, 17.618], [4.195, 2.52, 22.458], [4.374, 0.849, 26.467], [9.774, 0.542, 20.24], [8.251, 0.844, 24.998], [1.416, 3.125, 20.017], [4.415, 6.092, 24.512], [9.918, 0.512, 16.144], [9.63, 7.845, 26.471], [3.407, 5.606, 15.25], [2.882, 7.869, 22.81], [4.371, 4.347, 26.472], [6.813, 4.342, 26.522], [4.409, 2.6, 24.512], [5.843, 3.666, 19.888], [5.668, 6.093, 26.098], [4.095, 4.916, 17.031], [3.003, 4.344, 24.996], [9.002, 4.464, 17.664], [3.826, 6.232, 22.287], [7.286, 6.246, 22.233], [7.134, 2.594, 24.708], [10.921, 6.093, 26.093], [2.591, 6.427, 17.906], [8.506, 4.385, 15.648], [7.968, 6.945, 20.286], [3.248, 4.339, 22.873], [9.66, 2.592, 24.514], [1.586, 5.012, 19.333], [3.0, 2.115, 18.844], [8.251, 4.344, 24.997], [5.668, 9.638, 22.45], [9.663, 9.592, 24.514], [1.564, 4.344, 26.519], [5.319, 6.133, 18.051], [9.178, 9.544, 22.315], [1.564, 0.842, 26.525], [6.82, 7.845, 26.523], [7.137, 9.592, 24.705], [5.664, 2.594, 26.095], [8.426, 7.723, 22.899], [8.462, 0.862, 22.91], [7.139, 6.095, 24.711], [5.671, 9.592, 26.096], [1.887, 9.594, 24.709], [4.414, 9.59, 24.514], [4.806, 3.308, 18.098], [9.664, 6.095, 24.511], [9.712, 3.023, 21.219], [3.006, 7.845, 24.998], [3.0, 0.844, 24.998], [3.104, 0.793, 22.854], [8.065, 4.473, 22.824], [1.89, 6.095, 24.703], [6.574, 7.354, 15.421], [10.914, 2.592, 26.098], [6.384, 9.511, 10.86], [8.256, 7.844, 24.999], [1.571, 7.842, 26.52], [5.778, 3.782, 22.03], [3.675, 8.909, 17.192], [0.52, 2.344, 12.871], [0.502, 1.789, 16.687], [7.363, 2.503, 16.894], [0.618, 1.135, 22.47], [5.827, 1.199, 22.565], [8.24, 1.749, 14.457], [6.864, 6.644, 18.928], [7.084, 3.262, 15.394], [1.036, 2.791, 15.337], [4.561, 0.562, 18.653], [5.855, 4.418, 15.901], [2.472, 3.951, 17.875], [7.987, 9.626, 14.792], [4.112, 2.648, 20.457], [2.184, 8.679, 19.554], [4.846, 2.824, 12.652], [1.885, 1.15, 17.468], [5.409, 0.397, 11.311], [5.965, 5.701, 20.445], [7.244, 2.428, 20.333], [10.041, 2.818, 17.71], [9.033, 7.059, 14.4], [7.64, 7.952, 14.302], [8.801, 8.955, 12.062], [6.035, 9.986, 16.561], [6.975, 3.989, 13.551], [2.01, 0.805, 20.278], [5.932, 10.082, 18.226], [6.131, 8.398, 18.934], [2.805, 5.879, 20.603], [2.333, 8.196, 17.923], [10.81, 1.716, 20.905]]}, "run_times": ["melt and quench of 2 cells with the learned potential PET-MAD, 64 runs (177 atoms): 2,318 to 9,558 s each on 4 vCPUs (AMD EPYC, Intel Xeon).", "r²SCAN relaxation, 124 runs (177 atoms): 171 to 2,116 s each on 16 vCPUs (AMD EPYC, Intel Xeon).", "HSE06 single point, 3 runs (177 atoms): 938 to 993 s each on 16 vCPUs (AMD EPYC)."]}